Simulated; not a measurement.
{"formula": "Rb4TeI7", "space_group": "C2/m", "property": "a calculation that gave no result", "of": {"calculation": "the analysis of the Fermi level", "settings": {"has_empty_d": true}}, "method": {"name": "the analysis of the Fermi level, for the crystal as relaxed in r²SCAN+rVV10", "program": "dft"}, "notes": ["The remaining notes are on the crystal's structure and ground state.", "Without a U, r²SCAN+rVV10 can turn an insulating oxide or halide with moments into a metal.", "r²SCAN+rVV10 can give a metal moments that are too large, or that the real one lacks, and can choose the wrong order."], "caution": "The crystal's structure or ground state is in some doubt; see the notes after the results.", "structure": {"cell": {"a": 18.495, "b": 6.105, "c": 11.962, "beta": 121.45}, "sites": [["Rb", "4i", 0.2836, 0, 0.6855], ["Rb", "4i", 0.4536, 0, 0.2679], ["Te", "2a", 0, 0, 0], ["I", "2b", 0, 0.5, 0], ["I", "4i", 0.069, 0, 0.2857], ["I", "4i", 0.2407, 0, 0.979], ["I", "4i", 0.3395, 0, 0.4274]], "relaxed_in": "r²SCAN+rVV10", "starting_structure": "a calculated one from the Alexandria database"}, "ground_state": {"method": "r²SCAN+rVV10", "program": "dft", "energy_above_hull_meV_per_atom": 104, "magnetic_order": "antiferromagnetic", "kind_of_order_is_decided_in_this_method": false}, "notes_on_the_results": {"notes": ["The DFT code has no result, since this run didn't finish.", "The remaining notes are on the crystal's structure and ground state.", "The magnetic order is undecided, since the lowest states are too close to rank with confidence."]}, "run_times": {"this_calculation": ["r²SCAN+rVV10 single point with density of states (48 atoms, 6×6×6 k-mesh, 12×12×12 k-mesh for the density of states, spin-polarised): 94 min on 32 vCPUs (Intel Xeon).", "r²SCAN+rVV10 single point with density of states, out of memory (48 atoms, 10×10×10 k-mesh, 12×12×12 k-mesh for the density of states, spin-polarised): 29 s on 16 vCPUs (Intel Xeon).", "Together these used 50 vCPU-hours."]}}